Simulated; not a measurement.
{"formula": "KTlCu2Br4", "space_group": "I222", "property": "band gap", "method": {"name": "HSE06, without phonons or spin–orbit coupling, but for the values that name the coupling", "program": "dft", "known_error": "In our tests on ten halides of Tl or Pb, HSE06 without spin–orbit coupling missed the measured gap by 0.3 eV on average, either way."}, "notes": ["The change that spin–orbit coupling makes to the gap is from HSE06 made self-consistent with it.", "In our tests on five halides of Tl or Pb, HSE06's gap with the coupling was 0.4 to 1.0 eV narrower than the measured one.", "Coordinates of k are in the reciprocal axes of the conventional cell.", "The remaining notes are on the crystal's structure and ground state.", "r²SCAN binds monovalent Cu in halides too weakly against divalent Cu and the metal, by 0.3 to 0.5 eV for each Cu atom in our tests against measurement. So it makes the real CuCl, CuBr and CuI unstable, and halides with less Cu too stable."], "structure": {"cell": {"a": 7.757, "b": 7.747, "c": 7.721}, "sites": [["K", "2a", 0, 0, 0], ["Tl", "2c", 0, 0, 0.5], ["Cu", "4j", 0, 0.5, 0.3314], ["Br", "8k", 0.2046, 0.2996, 0.723]], "relaxed_in": "r²SCAN+rVV10", "starting_structure": "a calculated one from the Alexandria database"}, "values": {"band_gap_eV": 3.64, "gap_type": "indirect", "valence_top_at": "zone-boundary point k = (1, 0, 0)", "conduction_bottom_at": "Γ", "least_direct_gap_eV": 3.87, "least_direct_gap_at": "zone-boundary point k = (1, 0, 0)", "band_gap_with_spin_orbit_eV": 3.17, "gap_type_with_spin_orbit": "direct, or nearly so", "least_direct_gap_with_spin_orbit_eV": 3.17}, "ground_state": {"method": "r²SCAN+rVV10", "program": "dft", "energy_above_hull_meV_per_atom": 53, "band_gap_eV": 2.51, "band_gap_with_spin_orbit_eV": 2.19, "magnetic_order": "none"}, "run_times": {"this_property": ["HSE06 single point with band energies, 2 runs (8 atoms): 12 s (45 k-points, bands at 7 k-points) and 14 s (3×3×3 k-mesh, bands at 2 k-points) on 16 vCPUs.", "HSE06+SOC single point with band energies (8 atoms, 3×3×3 k-mesh, bands at 2 k-points): 2.1 min on 16 vCPUs (Intel Xeon).", "Together these used 40 vCPU-minutes."]}}